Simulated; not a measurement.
{"formula": "Au2Zn3Al", "space_group": "Cmcm", "property": "Mössbauer parameters", "of": {"nucleus": "197Au"}, "method": {"name": "r²SCAN", "program": "dft", "known_error": "Those of linear gold(I) were 11 to 38% too small, and those of square-planar gold(III) up to 1.9 mm/s off, most of all where the measured one is near zero."}, "notes": ["Spin–orbit coupling is left out, which can move the gradients at and beside Au. In our tests it moved some heavy elements' by next to nothing, and Bi's in Bi₂Se₃ by over half.", "Where the asymmetry is near 1, the signs and Vzz's axis say little.", "The line was fitted to shifts from −1.47 to +2.45 mm/s, so one outside that range may be further off."], "values": {"sites": {"Au": {"isomer_shift_mm_per_s": null, "quadrupole_splitting_mm_per_s": 0.55, "Vzz_1e21_V_per_m2": 4.62, "asymmetry": 0.86, "Vzz_axis": "at 70° to its shortest bond (to Zn)"}}}, "structure": {"cell": {"a": 12.991, "b": 7.455, "c": 4.411}, "sites": [["Au", "8g", 0.113, 0.1347, 0.25], ["Zn", "4c", 0, 0.4298, 0.25], ["Zn", "8g", 0.2209, 0.8256, 0.25], ["Al", "4c", 0, 0.7889, 0.25]], "relaxed_in": "r²SCAN", "starting_structure": "a calculated one from the Alexandria database"}, "ground_state": {"method": "r²SCAN", "program": "dft", "energy_above_hull_meV_per_atom": 108, "magnetic_order": "none"}, "notes_on_the_results": {"notes": ["The parameters are for atoms at rest. Velocities are for the γ ray of 77.3 keV. The splitting has the sign of eQVzz, for the ground level's tabulated quadrupole moment Q of +547 mb (Stone, IAEA, INDC(NDS)-0833, 2021).", "At Au the isomer shift comes out as +2.84 mm/s.", "At Au, a coarser mesh of k-points changes the quadrupole splitting by 0.07 mm/s.", "By Löwdin's projections in the DFT code, Au's d orbitals hold 9.70 electrons, and dxy + dx²−y² − (dxz + dyz)/2 − dz² is −0.03, with z along the axis of Vzz. These counts move charge from anions to cations, so they compare only between sites with like neighbours, and to about 0.03 electron. A positive imbalance makes Vzz more positive, but uneven p orbitals, which aren't counted, often outweigh it.", "The isomer shift is against a source in Pt, from the density at the nucleus by a straight line that is fitted to the measured shifts of 12 sites. It misses those by nearly a fifth of their range, so the shift isn't given as a value."]}, "run_times": {"this_property": ["r²SCAN single point with electric field gradients (12 atoms, 960 k-points): 89 s on 4 vCPUs (Intel Xeon).", "r²SCAN single point with electric field gradients on a coarser k-mesh as a check (12 atoms, 420 k-points): 39 s on 4 vCPUs (Intel Xeon).", "r²SCAN single point (12 atoms, 420 k-points): 16 s on 16 vCPUs (AMD EPYC).", "Together these used 13 vCPU-minutes."]}}